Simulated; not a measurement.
{"formula": "BaZrSi3O9", "space_group": "P-6c2", "property": "elastic stiffness", "method": {"name": "r²SCAN, from the stresses under strains of about 1% with the atoms relaxed, at 0 K", "program": "dft", "known_error": "In our tests of r²SCAN on semiconductors and insulators without moments, the bulk modulus was typically 6% from the measured one (167 crystals), and the shear modulus 4%, mostly too high (57)."}, "notes": ["The constants are the independent ones, in Voigt's notation, with x along a and y in the plane of a and b.", "The first three moduli are a polycrystal's, as Hill's means of Reuss's and Voigt's bounds, and they give the sound speeds and the Debye temperature. The hydrostatic bulk modulus is a single crystal's, in the limit of zero pressure. The minimum conductivity is Cahill's estimate of what vibrations alone would carry in the same solid fully disordered, at high temperature, and isn't the crystal's.", "An elastically stable crystal can still have unstable vibrations.", "The remaining notes are on the crystal's structure and ground state.", "The gap in r²SCAN is typically 20 to 30% too narrow, by our tests."], "values": {"bulk_modulus_GPa": 109, "shear_modulus_GPa": 51.1, "young_modulus_GPa": 133, "poisson_ratio": 0.3, "elastically_stable": true, "elastic_constants_GPa": {"C11": 171, "C12": 68.6, "C13": 79.6, "C33": 188, "C44": 51.6}, "density_g_per_cm3": 3.78, "hydrostatic_bulk_modulus_GPa": 109, "bulk_modulus_bounds_GPa": [109, 110], "shear_modulus_bounds_GPa": [51.0, 51.1], "universal_anisotropy_index": 0.01, "bulk_over_shear_modulus": 2.14, "young_moduli_along_x_y_z_GPa": [129, 129, 135], "linear_compressibilities_along_x_y_z_per_TPa": [3.34, 3.34, 2.49], "longitudinal_sound_speed_km_per_s": 6.85, "transverse_sound_speed_km_per_s": 3.67, "mean_sound_speed_km_per_s": 4.1, "debye_temperature_K": 503, "minimum_lattice_thermal_conductivity_W_per_m_K": 1.3}, "measured": ["Measured: density 3.82 g/cm³ (bazirite).", "Measured: density 3.82 g/cm³ (bazirite, given as specific gravity)."], "structure": {"cell": {"a": 6.785, "c": 10.059}, "sites": [["Ba", "2a", 0, 0, 0], ["Zr", "2c", "1/3", "2/3", 0], ["Si", "6k", 0.4436, 0.054, 0.25], ["O", "6k", 0.4213, 0.2842, 0.25], ["O", "12l", 0.0857, 0.4061, 0.117]], "relaxed_in": "r²SCAN", "starting_structure": "a calculated one from the Materials Project"}, "ground_state": {"method": "r²SCAN", "program": "dft", "energy_above_hull_meV_per_atom": 0, "magnetic_order": "none"}, "run_times": {"this_property": ["r²SCAN relaxation in a fixed cell for the elastic constants, 3 runs (28 atoms, 75 k-points): from 22 s (2 steps) to 42 s (5 steps) on 4 vCPUs (Intel Xeon 6975P-C), summing to 1.8 min.", "r²SCAN relaxation in a fixed cell for the elastic constants, 2 runs (28 atoms, 75 k-points, 6 steps): 4 to 5 s each on one H100 GPU.", "Together these used 7.0 vCPU-minutes and 9 s of an H100."]}}